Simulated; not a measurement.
{"material": "ZrO2 with Mg on 3.12% of the cation sites and compensating vacancies on 1.56% of the O sites, as a (001) film at -3% biaxial strain", "series": ["Fluorite oxides with 1 Mg on cation sites and 1 anion vacancy, in a cell of 32 formula units, as a (001) film at -3% strain: the host changes", "ZrO2 with 1 X on cation sites and 1 anion vacancy, in a cell of 32 formula units, as a (001) film at -3% strain: the element X changes", "ZrO2 with 1 Mg on cation sites and 1 anion vacancy, in a cell of 32 formula units, as a (001) film: the strain changes"], "method": "Plane-wave PAW DFT in our DFT code, with static nuclei, in a neutral periodic cell of 32 formula units, Zr31MgO63. Structures were searched with the learned potential PET-MAD, which also proposed the steps, and relaxed on r²SCAN+rVV10's forces at the k-point (¼, ¼, ¼). Values in r²SCAN, PBEsol and LDA are each relaxed again in that functional, on its own lattice, and HSE06's are single points on the r²SCAN+rVV10 structures. Energies, gaps and charges are taken on four k-points that include Γ, after a search for lower electronic states, which also tries spin in the main method, and in the others if the gap is narrow. A gap is between the last filled and the first empty level there, a defect's included. The smooth cutoff is centred at 570 eV, or 510 eV in HSE06. The film is a bulk cell with no surfaces, whose plane is held at this strain from the same composition's stress-free polar phase (positive is tensile). It can stretch and shear out of that plane. The polar phase's long axis is a, its polar and spacer layers alternate along b, and its polar axis is c. Space groups are those of the pure oxides. Each phase was tested for a plateau by relaxing its atoms further, towards 0.001 eV/Å, and then its cell if they moved, and any fall of over 0.5 meV per formula unit was kept. The cations are in one fixed quasi-random arrangement. Coordinations are Hoppe's effective ones, with their weighted bond lengths. PET-MAD tried each compensating vacancy or guest anion on each site in turn, separately in each stress-free phase. The search for the tetragonal phase leans against forms in which Hf and Zr lose their eighth bond, and of two searches for a sevenfold phase, one that keeps it whole is preferred to one that half collapses. Each rival phase is clamped to the same plane, in the lowest of the orientations that fit it best. The polar phase has the film's named orientation, and is listed again in its own lowest one, which is the fair match for its rivals. Lattices are in the first one's axes. The orientations that are tried follow the pure phase's shape and symmetry, so with dopants or vacancies an untried one can lie lower. The other methods keep the main one's orientations, which needn't be their lowest, as the functionals differ in how far they favour a denser one. A phase that wasn't found may last in an orientation that fits less well. Two cells' levels are lined up by the mean electrostatic potential at their O atoms. There is no vibrational, surface or interface energy.", "known_errors": ["The checks against measurements give mean differences, for r²SCAN+rVV10 unless another method is named. Our marks were set beforehand. A value's is in brackets, and changes between compositions or stresses have to be within 50% of their size, with 80% going the right way.", "The polar phase's lattice constants, against measured ones of HfO2 with Ce, Y or Zr and of ZrO2: 0.6% off on 16 values (mark 1%). This met our marks.", "The HSE06 gap, against a film of Hf0.5Zr0.5O2: 6% too high on 1 value (mark 10%). This met our marks.", "The tetragonal phase's energy over the monoclinic's at 0 K, against the heats of that change in hot HfO2 and ZrO2: 28% too high on 2 values (mark 30%); the change is 98% off. This missed our marks.", "Whether the dopants with which one lab found a high remanent polarisation (Y, La, Sr, Ba, Nd, Sm and Er) favour polar over monoclinic HfO2, at 6.25%, more than those with a low one (Al, Ga, In, Mg, Co and Ni): 42 of 42 pairs go the right way. This met our marks. The order within either group wasn't tested.", "Which way HfO2's phases move with more Y, Sr, Ba, Mg or Ce, against experiment: 5 of 6 go the right way. This met our marks. The wrong one is Mg's.", "Other dopants weren't checked, nor the effects of vacancies or strain.", "VASP's r²SCAN+rVV10 differs by 6% on 23 energies (of 36 meV per formula unit on average).", "In undoped crystals, on 33 energies (of 47 meV per formula unit on average), the differences from the RPA are 6% for r²SCAN+rVV10, 33% for r²SCAN, 13% for PBEsol, 35% for LDA and 50% for HSE06.", "A doped cell's stress-free phases are searched twice, the second time harder. So a lower form may remain.", "Another quasi-random arrangement of the dopants changed 84 energies between phases by 24% on average, and 28 meV per formula unit at most."], "energy_over_the_polar_phase_meV_per_formula_unit": {"monoclinic (P2₁/c)": {"r²SCAN+rVV10": -22.3, "r²SCAN": -38.2, "PBEsol": -37.3, "LDA": -22.7, "HSE06": -46.1, "methods_agree_on_the_sign": "yes"}, "antipolar orthorhombic (Pbca)": {"r²SCAN+rVV10": -82.8, "r²SCAN": -76.5, "PBEsol": -76.9, "LDA": -82.5, "HSE06": -71.4, "methods_agree_on_the_sign": "yes"}, "tetragonal (P4₂/nmc)": {"r²SCAN+rVV10": -19.8, "r²SCAN": -14.1, "PBEsol": -19.5, "LDA": -40.0, "HSE06": -14.2, "methods_agree_on_the_sign": "yes"}, "best-oriented polar": {"r²SCAN+rVV10": -60.6, "r²SCAN": -58.1, "PBEsol": -57.6, "LDA": -61.0, "HSE06": -55.7, "methods_agree_on_the_sign": "yes"}}, "lowest_of_these": {"r²SCAN+rVV10": "antipolar", "r²SCAN": "antipolar", "PBEsol": "antipolar", "LDA": "antipolar", "HSE06": "antipolar"}, "changes": {"from": "ZrO2 with Mg on 3.12% of the cation sites and compensating vacancies on 1.56% of the O sites, as a (001) film at 0% biaxial strain", "the monoclinic (P2₁/c) phase's energy over that of the polar phase in the film's named orientation, in meV per formula unit": {"r²SCAN+rVV10": 5.7, "r²SCAN": 3.1, "PBEsol": 7.4, "LDA": 10.0, "HSE06": 5.4, "methods_agree_on_the_sign": "yes"}, "the antipolar orthorhombic (Pbca) phase's energy over that of the polar phase in the film's named orientation, in meV per formula unit": {"r²SCAN+rVV10": -73.5, "r²SCAN": -71.1, "PBEsol": -69.7, "LDA": -73.1, "HSE06": -68.3, "methods_agree_on_the_sign": "yes"}, "the tetragonal (P4₂/nmc) phase's energy over that of the polar phase in the film's named orientation, in meV per formula unit": {"r²SCAN+rVV10": -42.1, "r²SCAN": -39.8, "PBEsol": -42.5, "LDA": -51.1, "HSE06": -42.0, "methods_agree_on_the_sign": "yes"}, "the best-oriented polar phase's energy over that of the polar phase in the film's named orientation, in meV per formula unit": {"r²SCAN+rVV10": -60.6, "r²SCAN": -58.1, "PBEsol": -57.6, "LDA": -61.0, "HSE06": -55.7, "methods_agree_on_the_sign": "yes"}, "the polar phase's gap, in eV": {"r²SCAN+rVV10": 0.04, "r²SCAN": 0.04, "PBEsol": 0.01, "LDA": 0.03, "HSE06": 0.04, "methods_agree_on_the_sign": "too close to tell"}, "the polar phase's last filled and first empty levels, in eV": {"HSE06": [0.05, 0.09]}}, "phases": {"polar orthorhombic (Pca2₁)": {"search": "PET-MAD relaxed 17 starts, of which 17 kept this phase, and r²SCAN+rVV10 refined 1.", "r²SCAN+rVV10": {"a_b_c_A": [5.103, 4.907, 5.199], "angles_deg": [89.9, 90.2, 90.0], "volume_per_cation_site_A3": 32.55, "by_element": {"Mg": {"coordination": 5.6, "bond_A": 2.084, "bader_charge_e": 1.76}, "Zr": {"coordination": 6.7, "bond_A": 2.12, "bader_charge_e": 2.68}, "O": {"coordination": 3.4, "bond_A": 2.117, "bader_charge_e": -1.35}}, "mean_anion_shifts_from_fluorite_A": {"tetragonal_along_a": 0.328, "polar_along_c": 0.299, "antipolar_along_c": 0.298}, "mean_stress_in_the_plane_GPa": -14.6, "rms_shift_from_the_pure_phase_A": 0.09}, "r²SCAN": {"a_b_c_A": [5.119, 4.918, 5.21], "angles_deg": [89.9, 90.2, 90.0]}, "PBEsol": {"a_b_c_A": [5.09, 4.897, 5.19], "angles_deg": [89.9, 90.2, 90.0]}, "LDA": {"a_b_c_A": [5.047, 4.864, 5.154], "angles_deg": [90.0, 90.2, 90.0]}, "gap_eV": {"r²SCAN+rVV10": 4.04, "r²SCAN": 4.1, "PBEsol": 3.6, "LDA": 3.59, "HSE06": 5.18}, "lowest_sites_found": [{"what": "anion vacancy", "bonded_sites": ["Mg", "Zr", "Zr"], "nearest_dopant_A": 2.0}]}, "monoclinic (P2₁/c)": {"search": "PET-MAD relaxed 20 starts, of which 20 kept this phase, and r²SCAN+rVV10 refined 4.", "r²SCAN+rVV10": {"a_b_c_A": [5.103, 4.907, 5.422], "angles_deg": [97.6, 90.0, 90.0], "volume_per_cation_site_A3": 33.65, "by_element": {"Mg": {"coordination": 5.7, "bond_A": 2.082, "bader_charge_e": 1.76}, "Zr": {"coordination": 6.5, "bond_A": 2.111, "bader_charge_e": 2.67}, "O": {"coordination": 3.4, "bond_A": 2.11, "bader_charge_e": -1.34}}, "mean_stress_in_the_plane_GPa": -13.9}, "r²SCAN": {"a_b_c_A": [5.119, 4.918, 5.454], "angles_deg": [97.7, 90.0, 90.0]}, "PBEsol": {"a_b_c_A": [5.09, 4.897, 5.424], "angles_deg": [97.9, 89.9, 90.0]}, "LDA": {"a_b_c_A": [5.047, 4.864, 5.376], "angles_deg": [98.0, 90.0, 90.0]}, "gap_eV": {"r²SCAN+rVV10": 4.12, "r²SCAN": 4.14, "PBEsol": 3.58, "LDA": 3.57, "HSE06": 5.25}, "last_filled_and_first_empty_levels'_shifts_from_the_polar_phase_eV": {"HSE06": [-0.1, -0.04]}, "lowest_sites_found": [{"what": "anion vacancy", "bonded_sites": ["Mg", "Zr", "Zr"], "nearest_dopant_A": 2.0}]}, "antipolar orthorhombic (Pbca)": {"search": "PET-MAD relaxed 17 starts, of which 17 kept this phase, and r²SCAN+rVV10 refined 1.", "r²SCAN+rVV10": {"a_b_c_A": [5.103, 4.907, 5.302], "angles_deg": [89.7, 89.8, 90.0], "volume_per_cation_site_A3": 33.19, "by_element": {"Mg": {"coordination": 5.8, "bond_A": 2.122, "bader_charge_e": 1.77}, "Zr": {"coordination": 6.7, "bond_A": 2.138, "bader_charge_e": 2.68}, "O": {"coordination": 3.4, "bond_A": 2.136, "bader_charge_e": -1.35}}, "mean_stress_in_the_plane_GPa": -4.0}, "r²SCAN": {"a_b_c_A": [5.119, 4.918, 5.311], "angles_deg": [89.7, 89.8, 90.0]}, "PBEsol": {"a_b_c_A": [5.09, 4.897, 5.291], "angles_deg": [89.7, 89.8, 90.0]}, "LDA": {"a_b_c_A": [5.047, 4.864, 5.254], "angles_deg": [89.7, 89.8, 90.0]}, "gap_eV": {"r²SCAN+rVV10": 4.12, "r²SCAN": 4.19, "PBEsol": 3.69, "LDA": 3.66, "HSE06": 5.27}, "last_filled_and_first_empty_levels'_shifts_from_the_polar_phase_eV": {"HSE06": [-0.18, -0.09]}, "lowest_sites_found": [{"what": "anion vacancy", "bonded_sites": ["Mg", "Zr", "Zr"], "nearest_dopant_A": 2.0}]}, "tetragonal (P4₂/nmc)": {"search": "PET-MAD relaxed 17 starts, of which 17 kept this phase, and r²SCAN+rVV10 refined 1.", "r²SCAN+rVV10": {"a_b_c_A": [5.103, 4.907, 5.227], "angles_deg": [90.1, 89.9, 90.0], "volume_per_cation_site_A3": 32.72, "by_element": {"Mg": {"coordination": 5.2, "bond_A": 2.09, "bader_charge_e": 1.77}, "Zr": {"coordination": 6.7, "bond_A": 2.139, "bader_charge_e": 2.69}, "O": {"coordination": 3.4, "bond_A": 2.138, "bader_charge_e": -1.35}}, "mean_stress_in_the_plane_GPa": -8.6, "rms_shift_from_the_pure_phase_A": 0.09, "share_of_Hf_and_Zr_with_eight_bonds_of_those_that_vacancies_allow": 1}, "r²SCAN": {"a_b_c_A": [5.119, 4.918, 5.253], "angles_deg": [90.1, 89.8, 90.0]}, "PBEsol": {"a_b_c_A": [5.09, 4.897, 5.205], "angles_deg": [90.1, 89.9, 90.0]}, "LDA": {"a_b_c_A": [5.047, 4.864, 5.139], "angles_deg": [90.1, 89.9, 90.0]}, "gap_eV": {"r²SCAN+rVV10": 4.42, "r²SCAN": 4.45, "PBEsol": 3.9, "LDA": 3.83, "HSE06": 5.55}, "last_filled_and_first_empty_levels'_shifts_from_the_polar_phase_eV": {"HSE06": [-0.03, 0.34]}, "lowest_sites_found": [{"what": "anion vacancy", "bonded_sites": ["Mg", "Zr", "Zr", "Zr"], "nearest_dopant_A": 2.0}]}, "best-oriented polar": {"search": "PET-MAD relaxed 18 starts, of which 18 kept this phase, and r²SCAN+rVV10 refined 1.", "r²SCAN+rVV10": {"a_b_c_A": [5.103, 4.907, 5.322], "angles_deg": [89.7, 90.1, 90.0], "volume_per_cation_site_A3": 33.32, "by_element": {"Mg": {"coordination": 5.5, "bond_A": 2.103, "bader_charge_e": 1.77}, "Zr": {"coordination": 6.7, "bond_A": 2.134, "bader_charge_e": 2.68}, "O": {"coordination": 3.4, "bond_A": 2.132, "bader_charge_e": -1.35}}, "mean_stress_in_the_plane_GPa": -5.3}, "r²SCAN": {"a_b_c_A": [5.119, 4.918, 5.336], "angles_deg": [89.7, 90.1, 90.0]}, "PBEsol": {"a_b_c_A": [5.09, 4.897, 5.31], "angles_deg": [89.7, 90.1, 90.0]}, "LDA": {"a_b_c_A": [5.047, 4.864, 5.269], "angles_deg": [89.7, 90.1, 90.0]}, "gap_eV": {"r²SCAN+rVV10": 4.05, "r²SCAN": 4.12, "PBEsol": 3.64, "LDA": 3.61, "HSE06": 5.2}, "last_filled_and_first_empty_levels'_shifts_from_the_polar_phase_eV": {"HSE06": [-0.1, -0.09]}}, "non-polar orthorhombic (Pbcn)": {"not_found": "It wasn't found without stress, so it wasn't tried as a film."}}, "r²SCAN+rVV10_structure_of_the_polar_phase": {"cell_A": [[10.207, 0.0, 0.0], [0.0, 9.814, 0.0], [-0.033, 0.012, 10.399]], "fractional_positions": {"Mg": "0.0246 0.0294 0.0095", "Zr": "0.0176 0.0102 0.4955; 0.9851 0.2378 0.2462; 0.9852 0.2372 0.7491; 0.0146 0.5129 0.0012; 0.0172 0.5063 0.4977; 0.9850 0.7424 0.2522; 0.9911 0.7363 0.7366; 0.2315 0.0112 0.2477; 0.2279 0.0100 0.7529; 0.2647 0.2387 0.9983; 0.2673 0.2384 0.4992; 0.2333 0.5103 0.2481; 0.2350 0.5067 0.7516; 0.2605 0.7468 0.9970; 0.2673 0.7410 0.4996; 0.5183 0.0116 0.9988; 0.5174 0.0103 0.4996; 0.4834 0.2390 0.2497; 0.4840 0.2373 0.7482; 0.5103 0.5060 0.0017; 0.5168 0.5092 0.5022; 0.4808 0.7405 0.2513; 0.4828 0.7406 0.7502; 0.7367 0.0130 0.2460; 0.7384 0.0111 0.7485; 0.7716 0.2356 0.9975; 0.7672 0.2392 0.4991; 0.7345 0.5055 0.2532; 0.7355 0.5088 0.7572; 0.7499 0.7367 0.0129; 0.7648 0.7398 0.5015", "O": "0.1320 0.1516 0.1254; 0.1212 0.1495 0.3742; 0.1303 0.1459 0.6231; 0.1261 0.1568 0.8716; 0.0621 0.4162 0.1829; 0.1873 0.4122 0.4324; 0.0656 0.4118 0.6822; 0.1873 0.4178 0.9395; 0.1277 0.6525 0.1234; 0.1208 0.6472 0.3748; 0.1328 0.6444 0.6223; 0.1147 0.6457 0.8717; 0.0617 0.9159 0.1940; 0.1885 0.9138 0.4335; 0.0638 0.9114 0.6751; 0.1547 0.9032 0.9250; 0.3818 0.1017 0.1228; 0.3709 0.1012 0.3742; 0.3799 0.0999 0.6249; 0.3708 0.0985 0.8749; 0.3144 0.3372 0.1849; 0.4386 0.3349 0.4367; 0.3154 0.3359 0.6832; 0.4366 0.3345 0.9309; 0.3776 0.6037 0.1254; 0.3697 0.6013 0.3758; 0.3813 0.6018 0.6262; 0.3657 0.6052 0.8765; 0.3142 0.8393 0.1800; 0.4371 0.8365 0.4334; 0.3126 0.8362 0.6857; 0.4323 0.8409 0.9330; 0.6305 0.1489 0.1232; 0.6215 0.1470 0.3732; 0.6305 0.1481 0.6237; 0.6228 0.1472 0.8740; 0.5625 0.4124 0.1864; 0.6867 0.4129 0.4353; 0.5663 0.4139 0.6888; 0.6887 0.4175 0.9397; 0.6251 0.6429 0.1305; 0.6190 0.6476 0.3774; 0.6329 0.6464 0.6297; 0.6130 0.6463 0.8802; 0.5685 0.9086 0.1774; 0.6874 0.9126 0.4320; 0.5663 0.9123 0.6836; 0.6978 0.9125 0.9337; 0.8810 0.1033 0.1225; 0.8710 0.1017 0.3727; 0.8809 0.1020 0.6218; 0.8759 0.0985 0.8732; 0.8146 0.3365 0.1815; 0.9360 0.3356 0.4315; 0.8132 0.3375 0.6835; 0.9317 0.3473 0.9236; 0.8769 0.6028 0.1266; 0.8690 0.6021 0.3771; 0.8822 0.5988 0.6271; 0.8707 0.6390 0.8818; 0.8163 0.8383 0.1786; 0.9367 0.8337 0.4379; 0.8183 0.8367 0.6871"}}, "run_times": ["one phase's search with PET-MAD, and its r²SCAN+rVV10 relaxations in our DFT code, 5 runs (95 atoms): 528 to 656 s each on 4 vCPUs (AMD EPYC).", "one phase's search with PET-MAD, and its r²SCAN+rVV10 relaxations in our DFT code, 5 runs (95 atoms): 597 to 1,174 s each on 8 vCPUs (AMD EPYC).", "tighter r²SCAN+rVV10 relaxations of the phases in our DFT code, 6 runs (95 atoms): 39 to 139 s each on 8 vCPUs (AMD EPYC, Intel Xeon).", "one phase's r²SCAN+rVV10 relaxations in our DFT code as a clamped film, with starts and steps from PET-MAD, 5 runs (95 atoms): 155 to 335 s each on 8 vCPUs (AMD EPYC, Intel Xeon).", "r²SCAN+rVV10 single points in our DFT code, with a search for lower electronic states and Bader charges (95 atoms): 1,181 s on 8 vCPUs (Intel Xeon).", "the phases, bands and saddle relaxed again in r²SCAN, in our DFT code, with steps from PET-MAD (95 atoms): 2,214 s on 8 vCPUs (Intel Xeon).", "tighter r²SCAN relaxations of the phases in our DFT code (95 atoms): 405 s on 8 vCPUs (AMD EPYC).", "r²SCAN single points in our DFT code, with a search for lower electronic states (95 atoms): 1,496 s on 8 vCPUs (Intel Xeon).", "the phases, bands and saddle relaxed again in PBEsol, in our DFT code, with steps from PET-MAD (95 atoms): 2,075 s on 8 vCPUs (Intel Xeon).", "tighter PBEsol relaxations of the phases in our DFT code (95 atoms): 181 s on 8 vCPUs (Intel Xeon).", "PBEsol single points in our DFT code, with a search for lower electronic states (95 atoms): 233 s on 8 vCPUs (Intel Xeon).", "the phases, bands and saddle relaxed again in LDA, in our DFT code, with steps from PET-MAD (95 atoms): 2,803 s on 8 vCPUs (Intel Xeon).", "tighter LDA relaxations of the phases in our DFT code (95 atoms): 368 s on 8 vCPUs (Intel Xeon).", "LDA single points in our DFT code, with a search for lower electronic states (95 atoms): 356 s on 8 vCPUs (Intel Xeon).", "HSE06 single points in our DFT code, with a search for lower electronic states (95 atoms): 57 s on one H100."]}